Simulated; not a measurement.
{"property": "XPS core-level shifts at a defect", "host": "silicon", "formula": "Si", "space_group": "Fd-3m", "defect": "Ga on a site of Si next to Sb on a site of Si", "symbol": "Ga_Si–Sb_Si(0)", "charge": 0, "series": ["Core-level shifts of Ga in silicon", "Core-level shifts of Sb in silicon", "Core-level shifts of the host's atoms around a guest on a site of Si next to Sb on a site of Si in silicon"], "method": "Every value is calculated by DFT, and not measured, in the plane-wave PAW program VASP 6.6.1. The cell has 216 sites, on a lattice from r²SCAN in our DFT code, with one mean-value k-point, a cutoff of 410 eV, a finer grid for the density than usual and the PAW files Ga_d_GW, Sb_d_GW and Si_GW. The start is the lowest state of this charge in an earlier search of many sites, shapes and spins, in r²SCAN and HSE06. Its relaxation is in the meta-GGA r²SCAN, as a closed shell. That state's bonds, charges and core levels are used to choose at most three atoms, within 5.5 Å of the defect. On that structure, r²SCAN, the screened hybrid HSE06 and the GGA PBEsol give each one's binding energy as the difference of two total energies (ΔSCF), without and with a whole core hole. Its electron leaves the cell, the valence electrons relax, and the atoms and the other core electrons are held. The hole has no spin, and there is no spin–orbit coupling. Such an energy holds a constant of the PAW file, so only its shift is given, from a reference in the same supercell. Our own code aligns each cell with the perfect one by its far atoms' core levels, and takes out the potential of a charged defect's images, as Kumagai and Oba's point charges (Phys. Rev. B 89, 195205) in the crystal's calculated static permittivity. The warm-ups start from neutral atoms' density, which in a charged cell draws a harmless warning from VASP's mixer (BRMIX).", "definitions": "A positive shift is to a higher binding energy. It's that between two peaks of one sample, with one Fermi level, in the limit of few defects. A defect that moves the Fermi level also moves all the peaks together, which isn't counted. A charged defect's own potential is counted, with no screening by free carriers or by a nearby defect of the other sign. The initial-state part is from the Kohn–Sham core level in the ground state, and the screening part is the rest, which is negative where the electrons screen the hole better than at the reference. The final state is the one that an SCF with a closed shell reached, and there are no satellites, widths or intensities. Few atoms lie beside a dilute defect, so a shift doesn't show that its peak could be seen. A small v is a vacancy.", "lab_check": "This method missed its lab check, whose mark was a mean miss of 25%. On 36 shifts of a host's atom with one or two known bonds changed, r²SCAN's mean miss was 0.63 eV, or 56% of the measured shifts' mean size (59% in HSE06 and 52% in PBEsol). Of the 34 that were measured at 0.3 eV or more, it gave 33 the right sign and 1 almost no shift, but it gave the smaller shift of Si–H in silicon the wrong sign. All are lines of O, C, Si, Ge or As, so no metal's line was checked, and none was measured at a lone defect in a bulk crystal. They are of the same bond at a surface, at an interface or in a film, where its strain, screening and charge differ. Our shift was too large in 13 of the 14 where our defect was charged (mostly O–H), and too small in 15 of the 22 where it was neutral. On 6 shifts between two forms of a guest, mostly in heavily doped or implanted samples, r²SCAN's mean miss was 2.55 eV (89%), with every sign right. Most of that miss is from two shifts in SiO₂ between forms of opposite charge, which it made about 2.5 times too large.", "known_error": "In our tests in r²SCAN, a cell about twice as large moved 35 shifts at 16 charged defects by a mean 0.02 eV (1.5% of their mean size) and at most 0.08, and 12 shifts at 6 neutral ones by a mean 0.04 eV (6%) and at most 0.15, at a deep defect in silicon. A cutoff of 600 eV with harder PAW files for the light elements moved 20 shifts by a mean 0.01 eV (0.7%). Like atoms' core levels in the perfect cells differ by up to 0.04 eV, and mostly by under 0.01, so a shift of under 0.1 eV means little. Searching 61 defects again, with three times the random moves, found a lower state at 7 of their 183 stable charges (4%).", "notes": ["With one k-point, atoms that should be alike beside a deep defect in silicon can differ in their places and shifts, and the most shifted of them is the one given. ", "In our tests on a few gas molecules, the frozen core of this PAW file for Si made Si 2p shifts about 10% larger than all-electron ΔSCF's in PySCF with bonds to F or Cl, and about 20% with bonds to O."], "lines": [{"line": "Ga 2p", "atom": "Ga1", "which": "the defect's own Ga", "neighbours_in_r²SCAN": "3 Si at 2.36 Å and 1 Sb at 2.60 Å", "against": "the line of Ga_Si(-1) in the same crystal", "shift_eV": {"r²SCAN": 0.63, "HSE06": 0.64, "PBEsol": 0.58}, "agreement_between_methods": "The three methods agree on the sign. They span 0.06 eV, or 10% of their mean size.", "parts_in_r²SCAN_eV": {"initial_state": 0.6, "screening": 0.03}, "alignment_and_images_included_in_r²SCAN_eV": 0.24, "reference_sites_in_r²SCAN": [{"neighbours": "4 Si at 2.38 Å"}]}, {"line": "Sb 3d", "atom": "Sb2", "which": "the defect's own Sb", "neighbours_in_r²SCAN": "3 Si at 2.55 Å and 1 Ga at 2.60 Å", "against": "the line of Sb_Si(+1) in the same crystal", "shift_eV": {"r²SCAN": -0.66, "HSE06": -0.67, "PBEsol": -0.61}, "agreement_between_methods": "The three methods agree on the sign. They span 0.06 eV, or 9% of their mean size.", "parts_in_r²SCAN_eV": {"initial_state": -0.66, "screening": 0.0}, "alignment_and_images_included_in_r²SCAN_eV": -0.22, "reference_sites_in_r²SCAN": [{"neighbours": "4 Si at 2.56 Å"}]}, {"line": "Si 2p", "atom": "Si3", "which": "the Si whose bonds the defect changes most, or one of several such, which is on or near a site of its own, 2.4 Å from the nearest part of the defect", "neighbours_in_r²SCAN": "3 Si at 2.34 to 2.35 Å and 1 Ga at 2.36 Å", "against": "the line of Si in the perfect crystal", "shift_eV": {"r²SCAN": -0.39, "HSE06": -0.4, "PBEsol": -0.35}, "agreement_between_methods": "The three methods agree on the sign. They span 0.05 eV, or 13% of their mean size.", "parts_in_r²SCAN_eV": {"initial_state": -0.36, "screening": -0.03}, "alignment_and_images_included_in_r²SCAN_eV": 0.02, "reference_sites_in_r²SCAN": [{"neighbours": "4 Si at 2.36 Å"}]}], "structure_in_r²SCAN": {"shape": "One Ga lies on a 4-fold site of Si, with 3 Si at 2.36 Å and 1 Sb at 2.60 Å. One Sb lies on a 4-fold site of Si, with 3 Si at 2.55 Å and 1 Ga at 2.60 Å. Those two atoms are 2.60 Å apart.", "largest_force_eV_per_Å": 0.02, "triplet_above_the_closed_shell_at_this_structure_and_k_point_eV": 1.06, "nearest_and_most_shifted_atoms": {"columns": "atom, x, y and z (Å from the defect's middle), and initial-state shift (eV; Ga 2p, Sb 3d and Si 2p) from its own site in the perfect crystal, or for one of the defect's own atoms from its reference", "rows": ["Ga1 -0.751 0.750 0.751 +0.60", "Sb2 0.751 -0.750 -0.751 -0.66", "Si3 -2.014 2.012 -0.796 -0.36", "Si4 0.796 2.012 2.015 -0.36", "Si5 -2.013 -0.800 2.014 -0.35", "Si6 2.231 -2.234 0.695 +0.28", "Si7 -0.695 -2.234 -2.231 +0.28", "Si8 2.234 0.696 -2.234 +0.28", "Si9 -3.348 0.586 3.348 -0.10", "Si10 -3.349 3.349 0.587 -0.11", "Si11 -0.586 3.349 3.349 -0.11", "Si12 -0.616 3.343 -2.128 -0.05", "Si13 2.128 3.343 0.617 -0.05", "Si14 -3.344 0.615 -2.129 -0.05", "Si15 -3.344 -2.130 0.616 -0.05", "Si16 2.130 0.615 3.344 -0.05"]}, "references": {"Ga_Si(-1)": "One Ga lies on a 4-fold site of Si, with 4 Si at 2.38 Å.", "Sb_Si(+1)": "One Sb lies on a 4-fold site of Si, with 4 Si at 2.56 Å."}, "primitive_cell_Å": ["0.0000 2.7221 -2.7221", "-2.7221 -2.7221 0.0000", "0.0000 2.7221 2.7221"], "supercell_matrix": [[-3, -6, -3], [-3, 0, 3], [-3, 0, -3]], "nearest_image_Å": 16.3}, "run_times": ["r²SCAN relaxation in VASP, with core levels and a triplet's single point, 3 runs (216 atoms): 853 to 1,546 s each on 16 vCPUs (AMD EPYC).", "r²SCAN relaxation of the perfect cell in VASP, with core levels (216 atoms): 643 s on 16 vCPUs (AMD EPYC).", "r²SCAN single point in VASP, and its Bader charges in critic2 (216 atoms): 1,472 s on 16 vCPUs (AMD EPYC).", "r²SCAN single points without a core hole and with each, in VASP, from a semilocal warm-up, 4 runs (216 atoms): 589 to 2,928 s each on 16 vCPUs (AMD EPYC, Intel Xeon).", "HSE06 single point without a core hole, in VASP, from a semilocal warm-up, 4 runs (216 atoms): 1,165 to 3,595 s each on 16 vCPUs (AMD EPYC, Intel Xeon).", "HSE06 single point with a core hole, in VASP, from a semilocal warm-up, 6 runs (216 atoms): 1,392 to 3,108 s each on 16 vCPUs (AMD EPYC, Intel Xeon).", "PBEsol single points without a core hole and with each, in VASP, from a semilocal warm-up, 4 runs (216 atoms): 281 to 1,289 s each on 16 vCPUs (AMD EPYC, Intel Xeon).", "PBEsol single point without a core hole, in VASP, from a semilocal warm-up (216 atoms): 143 s on 16 vCPUs (Intel Xeon)."]}